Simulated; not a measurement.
{"material": "amorphous La₀.₅Ti₀.₅O₁.₀₇N₀.₄₆ on monolayer MoS₂", "family": "amorphous insulators on monolayer channels", "design": {"channel": "MoS2", "host": "La", "guest": "Ti", "share": 0.5, "nitrogen": 0.3}, "what": "band alignment of amorphous La₀.₅Ti₀.₅O₁.₀₇N₀.₄₆ and monolayer MoS₂, as the mean of 16 stacks", "method": "A stack is periodic, with one perfect trigonal prismatic sheet of 12 formula units between the two faces of a film of the insulator. The film was melted and quenched alone by the learned potential PET-MAD, with every mass set to 25 u, and four hydrogens on each face, which extra anions balance (two H₂O in an oxide). Restraints kept it within 21 Å, the anions apart, and each hydrogen on an anion near its face. That potential, with D3's dispersion, laid the sheet on the film and set the stack's height. Then r²SCAN+rVV10 relaxed its atoms for up to about eight steps at Γ, and r²SCAN at one other k-point lined up the sheet and the film's middle by the potentials at their atoms. The insulator's edges are medians over 6 cells of the glass alone, which PET-MAD quenched and r²SCAN relaxed. They are from PBE0 with 1/ε∞ of exact exchange, in one snapshot of PET-MAD's zero-point and 300 K vibrations. The sheet is cut from the 2H crystal, as r²SCAN+rVV10 relaxes that. Its edges are the free sheet's in HSE06, each moved as spin–orbit coupling moves r²SCAN's. The code is our DFT code, but for the crystal, the spin–orbit shifts and the glass's ε∞, which are VASP's. The optical permittivity is from r²SCAN in VASP.", "check_against_measurements": {"summary": "This method failed its check, against 20 barriers for holes by photoemission on MoS₂ and WS₂ of one or more layers. A change of insulator was 1.31 eV off (root mean square), where 0.5 was allowed and predicting no change gives 1.28. The values were 1.0 eV off, and the worst, one each of TiO₂ and ZnO, 2.5 eV. Three changes of channel on silica were 0.95 eV off, against 0.57. Six conduction edges by internal photoemission were from 0.4 eV too low to 1.4 eV too high. These figures are from before hydrogen was tethered to the anions in the melt. The channel's gap, which the barrier for electrons subtracts, is unchecked, as are the density, the permittivity and the bonds.", "properties": {}}, "caveats": ["The barriers rest on the dipoles of the film's faces, which the potential and the assumed amount of hydrogen set, and the standard errors leave that out. The potential feels no long-range field, and nothing keeps a film unpolarised. So a stack's barriers are for the film's middle, between faces whose own can differ by 2 eV. An insulator that is grown on a sheet may meet it quite differently, and its screening of the sheet's gap isn't included.", "A stack has a gap if r²SCAN gives it over 0.3 eV at its one k-point. The others are averaged in, and the mean is unsound if they are the majority.", "By our own rule, a cell is partly crystallised if its cations' strongest Bragg peak is over half a perfect crystal's. Glassy ones have 0.15 to 0.4 of it, and some lie between.", "The hybrid's gaps of these glasses can miss those of real films by about 2 eV either way. Silica's is 9.9 eV against a measured 8.9 (Afanas'ev and Stesmans, 2000).", "The quick quench leaves defects in some films, such as molecules of water, or silicon with under four anions."], "against_photoemission": "This very pair wasn't compared. In the check's TiO₂ on monolayer MoS₂, the barrier for holes is within 0.1 eV of one group's measured value. In the check's TiO₂ on multilayer MoS₂, the barrier for holes is 2.49 eV above one group's measured value. Those two groups' measurements conflict by about 2.5 eV, once the calculated change with thickness is allowed for. Nitrogen moves the valence edge, and this design may miss by another amount.", "percent_of_stacks_with_a_gap": 81.25, "channel_gap_ev": 2.088, "values": {"electron_barrier_ev": 2.257, "hole_barrier_ev": -0.528, "insulator_gap_ev": 3.818, "density_g_cm3": 5.058, "optical_permittivity": 5.132}, "standard_errors_of_sampling": {"electron_barrier_ev": 0.131, "hole_barrier_ev": 0.094, "insulator_gap_ev": 0.091, "density_g_cm3": 0.024, "optical_permittivity": 0.019}, "standard_deviation_between_stacks_ev": 0.248, "with_the_glass_edges_from": {"r2scan": {"electron_barrier_ev": 1.644, "hole_barrier_ev": -1.07}, "hse06": {"electron_barrier_ev": 2.061, "hole_barrier_ev": -0.593}, "dielectric_dependent_pbe0_at_rest": {"electron_barrier_ev": 2.23, "hole_barrier_ev": -0.452}}, "partly_crystallised_but_counted_with_the_rest": {"stacks": "0 of 16", "cells_of_the_glass": "0 of 6"}, "estimate_for_four_sheets": {"how": "No such stack was calculated. Four free sheets' edges are placed by the potentials at their outermost sheet's atoms, in the monolayer's line-up. They are from a 6×6 k-mesh, which can widen the gap by about 0.1 eV.", "electron_barrier_ev": 2.265, "hole_barrier_ev": 0.012, "channel_gap_ev": 1.541}, "definitions": "The barrier for holes is the channel's valence edge less the insulator's, and that for electrons is the insulator's conduction edge less the channel's. By our own rule, the glass's valence edge passes over one filled level for every 20 anions, which in oxides usually puts it 0.2 to 0.7 eV under the highest, and with nitrogen can put it further. Its conduction edge passes over up to as many empty levels that are spread over fewer than ten atoms.", "run_times": ["r²SCAN and HSE06 on the channel in our DFT code, 2 runs (3 to 12 atoms): 8 to 30 s each on 16 vCPUs (AMD EPYC, Intel Xeon).", "melt, quench and vibrations of the glass with PET-MAD, 6 runs (101 atoms): 1,423 to 3,233 s each on 4 vCPUs (AMD EPYC).", "r²SCAN relaxation of the glass in our DFT code, 6 runs (101 atoms): 284 to 689 s each on 16 vCPUs (AMD EPYC, Intel Xeon).", "levels of the glass in our DFT code, once with HSE06 and twice with dielectric-dependent PBE0, 6 runs (101 atoms): 313 to 1,144 s each on 16 vCPUs (AMD EPYC, Intel Xeon).", "melt and quench of the film with PET-MAD, 16 runs (122 atoms): 1,397 to 2,246 s each on 4 vCPUs (AMD EPYC).", "relaxation of the sheet on the film with PET-MAD and D3, 16 runs (158 atoms): 361 to 714 s each on 4 vCPUs (AMD EPYC).", "r²SCAN+rVV10 relaxation of the stack in our DFT code, 16 runs (158 atoms): 100 to 171 s each on 16 vCPUs (AMD EPYC, Intel Xeon)."]}